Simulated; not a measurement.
{"material": "amorphous Sb₂₇S₇₃", "nominal_atomic_percent": {"S": 73.0, "Sb": 27.0}, "how_its_cells_were_made": "A learned potential (a NEP) cooled 6 melts of about 100 atoms (starting temperature 1200 K) at 0.7 to 2.1 K/ps, under 0.3 GPa, and another, PET-MAD, annealed them. VASP, in r²SCAN+rVV10 without spin, then relaxed each glass's atoms and volume at 0 K. The melts were cooled under a load, which was chosen to bring six trial glasses near their measured densities. So fast a quench leaves more disorder than a real glass has, and the composition may really crystallise or unmix.", "cell": "Number 2 of 5. One cell's values scatter about the glass's.", "atoms_in_the_cell": {"S": 75, "Sb": 28}, "structure": {"method": "A learned potential's quench, last relaxed in r²SCAN+rVV10 by our DFT code.", "cubic_cell_side_angstrom": 14.116, "positions_angstrom": {"S": [[3.04, 3.97, 8.83], [11.33, 13.28, 3.66], [13.11, 12.28, 3.11], [2.81, 1.28, 13.01], [9.73, 4.25, 12.19], [12.19, 2.44, 10.4], [8.65, 8.22, 7.27], [12.18, 11.13, 13.27], [4.84, 7.48, 5.37], [4.79, 3.91, 5.35], [7.95, 10.6, 9.55], [6.88, 13.58, 1.54], [11.89, 10.84, 9.87], [6.68, 11.21, 12.48], [11.25, 4.14, 2.29], [7.88, 0.38, 6.14], [8.68, 8.11, 5.2], [13.98, 11.18, 6.05], [1.38, 10.48, 11.85], [10.58, 7.88, 7.91], [8.6, 12.12, 8.41], [5.73, 5.84, 8.55], [10.13, 1.82, 7.99], [3.65, 12.2, 13.57], [1.43, 0.27, 1.8], [1.31, 10.74, 1.49], [13.06, 10.61, 4.28], [6.15, 13.97, 10.83], [12.66, 12.66, 6.8], [1.74, 8.38, 3.57], [5.91, 2.28, 8.44], [6.49, 2.33, 13.99], [4.41, 9.31, 8.71], [5.0, 12.82, 7.45], [8.47, 11.08, 11.51], [3.69, 5.88, 8.44], [8.07, 2.53, 3.23], [3.29, 10.52, 5.64], [12.37, 7.2, 4.54], [10.43, 13.61, 1.87], [13.78, 13.69, 10.85], [7.88, 11.62, 3.86], [7.15, 0.13, 13.77], [3.98, 0.69, 4.16], [10.44, 9.79, 2.5], [0.57, 5.32, 2.42], [12.49, 4.64, 7.59], [10.81, 7.0, 0.31], [7.62, 8.63, 0.13], [4.44, 12.86, 3.49], [1.01, 2.65, 5.46], [13.77, 7.78, 13.24], [8.69, 4.91, 8.77], [13.93, 1.07, 4.98], [8.62, 2.21, 6.61], [9.88, 4.91, 5.38], [9.07, 0.14, 13.27], [6.23, 9.21, 12.86], [13.49, 8.02, 9.57], [9.4, 7.78, 11.12], [9.03, 1.32, 9.64], [1.32, 5.83, 6.03], [1.58, 11.73, 8.53], [13.41, 1.42, 11.72], [13.74, 0.22, 6.95], [0.9, 6.77, 10.05], [3.27, 3.41, 1.65], [7.96, 5.37, 1.16], [6.47, 5.96, 12.02], [12.36, 6.33, 13.27], [4.42, 6.93, 1.13], [2.77, 0.63, 9.58], [0.11, 5.06, 10.83], [5.06, 10.2, 2.17], [3.33, 4.98, 12.49]], "Sb": [[2.52, 6.05, 3.86], [4.59, 1.82, 10.72], [5.42, 9.72, 6.49], [1.17, 12.33, 13.7], [14.01, 3.36, 8.96], [6.18, 8.06, 2.33], [10.63, 6.12, 9.73], [8.78, 3.01, 0.93], [13.45, 4.67, 5.24], [10.31, 6.25, 3.36], [8.8, 11.67, 1.57], [2.03, 13.22, 3.89], [1.86, 3.49, 13.75], [10.34, 2.8, 4.2], [5.31, 4.88, 14.01], [8.71, 6.39, 13.03], [7.87, 3.63, 10.65], [3.36, 9.88, 0.36], [3.71, 12.41, 9.57], [2.18, 9.53, 7.62], [13.27, 9.65, 11.57], [6.88, 14.02, 8.44], [11.57, 12.68, 11.43], [3.81, 2.39, 6.99], [9.8, 10.37, 4.73], [13.8, 7.63, 2.5], [3.79, 0.96, 1.26], [6.36, 5.65, 6.15]]}}, "density": {"method": "The volume that VASP's r²SCAN+rVV10 gave after the learned potential's quench.", "known_error": "It was about 4% under the measured density in 32 chalcogenide glasses and films.", "g_per_cm3": 3.43}, "thermal_conductivity": {"method": "Calculated by the harmonic theory of Allen and Feldman, in r²SCAN+rVV10 without spin, by our plane-wave PAW DFT code. That relaxed the cell's atoms again at its volume, to 0.003 eV/Å, and found its force constants by perturbation theory, at 300 eV and Γ. They were interpolated to 4×4×4 wavevectors, with the long-ranged forces of the Born charges. A mode's diffusivity sums its couplings to the others by the heat flux, and we gave that sum's delta function a Gaussian's standard deviation of 0.51 meV, which is four spacings of the lower half of the modes. The modes have Bose–Einstein statistics, and the structure is frozen at every temperature. Anharmonicity, the long free paths of sound waves, any electrons' heat and a film's interfaces are left out.", "known_error": "It usually reads low, and it failed its check on changes. For about 35 chalcogenide glasses and films at room temperature, it gave a median of about 0.75 of the measured value, and 0.6 to 1.15 for eight in ten. Most bulk selenides read about 0.7, as did Ge₂Sb₂Te₅, the best-measured film, while one laboratory's films and two Te-rich glasses mostly read high. It followed the changes among bulk Ge–Ga–Se glasses, but among like tellurides it did worse than assuming none. Other temperatures are unchecked, and many such glasses soften or crystallise below 600 K.", "at_300_k_w_per_m_k": 0.168, "along_x_y_and_z_at_300_k_w_per_m_k": [0.153, 0.199, 0.152], "by_temperature_w_per_m_k": {"100 K": 0.14, "150 K": 0.155, "200 K": 0.162, "250 K": 0.166, "300 K": 0.168, "400 K": 0.171, "500 K": 0.172, "600 K": 0.172}}, "notes_on_the_results": {"remarks": ["1 of the 6 melts showed Bragg peaks at first, and ended amorphous only when cooled again, faster.", "One melt gave no relaxation. The relaxation stalled."]}, "run_times": ["r²SCAN+rVV10 relaxation, perturbation theory with a field and Allen–Feldman sums in our DFT code (103 atoms): 711 s on 16 vCPUs (AMD EPYC)."]}